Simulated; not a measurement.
{"formula": "AuF", "space_group": "I4_1/amd", "property": "relaxed structure and formation energy", "method": {"name": "r²SCAN", "program": "our DFT code", "known_error": "On oxides and halides in our tests, it missed measured formation enthalpies by 0.07 eV per atom and volumes by 1% on average. Its competing phases and elements may have used any of our builds. Put on one zero, their energies agreed within 0.13 meV per atom in nine of ten, but about one magnetic run in fifty ended in another state."}, "notes": ["A learned potential took the relaxation's first steps, and DFT finished it. No distortion of lower symmetry was looked for, except any that an order of spins or orbitals brings, so the crystal may be unstable against one.", "The values with spin–orbit coupling rest on a further run, with no atom moved. All the others leave it out. In our tests on six compounds, our DFT code and VASP differed by 0.01 eV per atom on average in the coupling's effect on the formation energy.", "The hull is built from a list of measured and predicted phases of these elements, in the same method. Most of those were relaxed by a learned potential and then loosely by DFT, which in a few left the potential's cell as it was.", "In our tests the cohesive energies of 22 transition metals missed by 0.4 eV per atom on average, and a compound carries its elements' errors in proportion.", "The formation energy is relative to fcc Au and F₂ molecules.", "With spin–orbit coupling a gap in r²SCAN is usually too narrow, so it needn't be nearer the real one than the gap without."], "caution": "Some of these results are doubtful; see the notes after them.", "values": {"formation_energy_eV_per_atom": -0.614, "energy_above_hull_meV_per_atom": 164, "cohesive_energy_eV_per_atom": 2.77, "band_gap_eV": 0.76, "gap_is_direct": true, "least_direct_gap_eV": 0.76, "density_g_per_cm3": 9.27, "volume_Å3_per_atom": 19.34, "magnetic_order": "none", "formation_energy_with_spin_orbit_eV_per_atom": -0.6, "band_gap_with_spin_orbit_eV": 0.57, "least_direct_gap_with_spin_orbit_eV": 0.57, "dimensions_of_bonding": 3, "is_polar": false, "nearest_neighbours_Å": {"Au–F": 2.07}, "neighbours": {"Au": "2 F at 2.07 Å (180° apart) and 4 Au at 2.94 Å", "F": "2 Au at 2.07 Å (105° apart)"}, "lowest_mixture_of_other_formulas": [{"formula": "Au3F8", "space_group": "P2_1/c", "share_of_atoms": 0.688, "formation_energy_eV_per_atom": -1.132, "structure_is_from": "the Materials Project"}, {"formula": "Au", "share_of_atoms": 0.312}], "energy_above_that_mixture_meV_per_atom": 164}, "structure": {"origin_choice": 2, "cell": {"a": 6.539, "c": 7.237}, "sites": [["Au", "8c", 0, 0, 0], ["F", "8e", 0, 0.25, 0.1745]], "relaxed_in": "r²SCAN", "before_relaxation": {"source": "a calculated one from the Open Quantum Materials Database", "space_group": "I4_1/amd", "origin_choice": 2, "cell": {"a": 6.215, "c": 7.365}, "sites": [["Au", "8c", 0, 0, 0], ["F", "8e", 0, 0.25, 0.1945]]}}, "notes_on_the_results": {"notes": ["Another structure of this formula, one from OQMD in space group Pnma, lies 134 meV per atom below the crystal. That structure has a formation energy of −0.749 eV per atom and 15.7 Å³ per atom, and is listed with 8 atoms in its primitive cell. On its own mesh of k-points, that structure's gap is 0.8 eV in r²SCAN (a full calculation, which looks between those k-points, may find it up to 1 eV narrower, or closed).", "No moments survive from a start with parallel spins.", "The band gap is direct, at Γ.", "In our tests on compounds of Rh, Ir, Pd, Pt or Au with oxygen or a halogen, so narrow a gap in r²SCAN was typically 45 to 65% narrower than HSE06's, which may itself be too wide."]}, "run_times": {"relaxation_and_ground_state": ["The learned potential PET-MAD, first guess at the structure, which DFT may not use (8 atoms): 8 s on 4 vCPUs (AMD EPYC).", "Our DFT code, r²SCAN single point, 3 runs (8 atoms): from 5 s (72 k-points) to 8 s (256 k-points) on 4 vCPUs (AMD EPYC), summing to 19 s.", "Our DFT code, r²SCAN relaxation (8 atoms, 5×5×5 k-mesh, 7 steps): 12 s on 4 vCPUs (AMD EPYC).", "Our DFT code, r²SCAN single point with band energies, 2 runs (8 atoms, 192 k-points): 7 s (bands at 4 k-points) and 16 s (bands at 94 k-points) on 4 vCPUs (AMD EPYC).", "Our DFT code, r²SCAN+SOC single point with band energies (8 atoms, 72 k-points, bands at 9 k-points): 11 s on 4 vCPUs (AMD EPYC).", "Our DFT code, r²SCAN+SOC single point with band energies (8 atoms, 72 k-points, with a search for the band edges over many further k-points): 8 s on 16 vCPUs (AMD EPYC).", "Together these used 7.0 vCPU-minutes."]}}